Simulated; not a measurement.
{"formula": "SrCa2Pd3Pt6", "space_group": "R-3m", "property": "optical response and colour of a metal", "method": {"name": "r²SCAN", "program": "dft", "known_error": "In our tests on 21 metals, its reflectance near 633 nm missed the measured one by 4 percentage points in the median, but by 19 to 28 in copper, TiN and AuAl₂, and in an earlier test by 38 in VN."}, "notes": ["The spectrum is that of independent particles, without local fields or spin–orbit coupling. The free electrons' damping isn't calculated, but taken as 0.1 eV. The transitions between bands are smeared by 0.1 eV, and their lifetimes, which would smooth peaks and dips, are left out.", "A reflectance is a flat surface's at normal incidence, and the colour is that of its mirror reflection in daylight. They and ε are means over polarisations. The film is free-standing and has that mean ε, and the sunlight is AM1.5G. The sphere is far smaller than the wavelength, and a value for a range is a mean over photon energy.", "The lowest plasmon is taken as the first energy at which ε₁ rises through zero with an ε₂ under 2, or under 5 if that zero is sharp."], "structure": {"cell": {"a": 5.395, "c": 26.495}, "sites": [["Sr", "3a", 0, 0, 0], ["Ca", "6c", 0, 0, 0.141], ["Pd", "3b", 0, 0, 0.5], ["Pd", "6c", 0, 0, 0.3323], ["Pt", "18h", 0.1653, 0.8347, 0.2482]], "relaxed_in": "r²SCAN", "starting_structure": "a calculated one from the Open Quantum Materials Database"}, "values": {"unscreened_plasma_energy_of_free_electrons_eV": 3.58, "least_unscreened_plasma_energy_over_polarisations_eV": 1.86, "polarisation_of_plasmon_and_onset": "across c", "lowest_plasmon_eV": null, "interband_onset_eV": null, "reflectance_percent": {"450 nm": 56, "550 nm": 65, "633 nm": 64, "650 nm": 64}, "permittivity_at_633_nm": {"ε1": -9.2, "ε2": 24}, "interband_ε2": {"0.5 eV": 67, "0.75 eV": 50, "1 eV": 45, "1.25 eV": 28, "1.5 eV": 32, "2 eV": 23, "3 eV": 9.4, "5 eV": 4.9}, "plasmonic_quality_−ε1/ε2_at_633_nm": 0.38, "colour_CIELAB": {"L*": 84, "a*": -2, "b*": 7, "C*": 7}, "sunlight_absorbed_by_an_opaque_piece_percent": 36, "daylight_through_a_10_nm_film_percent": 22, "width_of_hyperbolic_range_eV": 0.0, "absorption_of_a_small_sphere_in_water_um2_per_um3": {"400 to 700 nm": 19, "700 to 1350 nm": 4.3}, "mean_interband_ε2_from_800_to_2500_nm": 42}, "ground_state": {"method": "r²SCAN", "program": "dft", "energy_above_hull_meV_per_atom": 5, "magnetic_order": "none"}, "notes_on_the_results": {"notes": ["The free electrons' plasma energy is 3.58 eV (4.2 across c and 1.9 along c). The plasmon is given for light polarised across c, where the crystal conducts best. That polarisation's ε₁ first rises through zero at 6.55 eV, but with an ε₂ of 3.5 that is too damped to count as a plasmon. With such a loss a zero counts only if its width is under a fifth of its energy, and this one's width is 3.74 eV. That polarisation has no plasmon up to 24 eV.", "For light polarised across c, the ε₂ of the transitions between bands is already over 1 at 0.3 eV, the lowest energy that is looked at, so no onset is given.", "At 633 nm, depending on the polarisation, it reflects 63% across c and 68% along c, a contrast of 5 points.", "The absorption of a small sphere of it in water has no strong, clear peak between 0.5 and 5 eV, but rises to 95 μm² per μm³ by 5 eV. The sphere's plasmon needs ε₁ near −3.5 and a small ε₂.", "From 0.98 eV to 1.64 eV, ε₁ is negative for one polarisation and positive for another, and that is the widest of several such stretches. But to count as hyperbolic it has to be larger in size than ε₂ in both, and no such range is 0.05 eV wide. Within that stretch it comes nearest at 1.28 eV, where ε is −15 + 27i across c and 17 + 30i along c."]}, "run_times": {"this_property": ["r²SCAN single point with independent-particle optics (12 atoms, 256 k-points, 222 bands, k·p interpolation between the k-points): 3.2 min on 4 vCPUs (AMD EPYC)."]}}